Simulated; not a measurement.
{"formula": "Li6MnFe3(PO4)6", "space_group": "P1", "property": "orbital make-up of the electronic states", "method": {"name": "r²SCAN+U (U = 1.7 eV on Mn and 2.5 eV on Fe), with Löwdin's projections of the states", "program": "our DFT code", "known_error": "In our tests on eleven compounds of Cr to Ni, VASP's U, which acts on other orbitals than our DFT code's, gave the d states 1 to 9 points more of the valence edge, in one made the lowest empty state another band's, and moved the d states' centre up by up to 0.4 eV and the anion's p down by up to 0.6 in the five where those were compared, while another choice of orbitals often changes a share by 10 to 60% of itself."}, "notes": ["Our DFT code projects the states on free atoms' orbitals, made orthogonal by Löwdin's method, and our own script averages over energy, so counts and shares are approximate.", "A shell's centre is the mean energy of the middle 80% of its filled states, over all its element's atoms, and its marks are the means around their 10% and 90% points. Its count includes its share of the bonds, so a formally empty shell has one too.", "What a shell has below the lowest energy that is counted, as in the 2s bands of N, O and F, is left out, so its count can be short.", "Energies are from the valence-band top, and states are counted down to −12 eV. A shell may have gaps between its marks, so its centre is a mean and needn't be a level. Weight in a distant band can pull a mark far out, and the centre too.", "The U lowers the filled states of the shell that it acts on and raises the empty ones, so these figures depend on its size.", "The shares of the highest filled and the lowest empty state are means over any states that are degenerate with them. Those within 0.3 eV can differ, since a flatter band nearby can outweigh that state.", "The rest of the states lies in shells that aren't named, such as most elements' outer s, or in no orbital, as between the atoms. Most metals' empty p shells aren't projected on, so their neighbours' counts and shares take in part of that weight.", "The remaining notes are on the crystal's structure and ground state.", "In our tests on oxides, the gap in r²SCAN with a U missed measured ones by 0.5 eV on average, and was about as often too wide as too narrow.", "r²SCAN+U can choose the wrong magnetic order, or give one to a crystal that really has none."], "caution": "The crystal's structure or ground state is in some doubt; see the notes after the results.", "structure": {"cell": {"a": 8.416, "b": 8.413, "c": 8.592, "alpha": 91.45, "beta": 118.45, "gamma": 118.84}, "sites": [["Li", "1a", 0, 0, 0], ["Li", "1a", 0.0119, 0.8488, 0.6241], ["Li", "1a", 0.1247, 0.3043, 0.7004], ["Li", "1a", 0.2505, 0.6147, 0.3691], ["Li", "1a", 0.7663, 0.2425, 0.2534], ["Li", "1a", 0.8924, 0.5564, 0.9326], ["Mn", "1a", 0.7152, 0.0734, 0.674], ["Fe", "1a", 0.2831, 0.2799, 0.451], ["Fe", "1a", 0.295, 0.7775, 0.9548], ["Fe", "1a", 0.7225, 0.5692, 0.1739], ["P", "1a", 0.1998, 0.8797, 0.2544], ["P", "1a", 0.2191, 0.4043, 0.0765], ["P", "1a", 0.4808, 0.1713, 0.8346], ["P", "1a", 0.5271, 0.6776, 0.7876], ["P", "1a", 0.7918, 0.4435, 0.5525], ["P", "1a", 0.7987, 0.9673, 0.3694], ["O", "1a", 0.0188, 0.6712, 0.2177], ["O", "1a", 0.0776, 0.2185, 0.9119], ["O", "1a", 0.1491, 0.027, 0.2788], ["O", "1a", 0.1575, 0.5487, 0.0189], ["O", "1a", 0.1753, 0.3644, 0.2308], ["O", "1a", 0.1903, 0.8819, 0.0692], ["O", "1a", 0.3293, 0.9599, 0.8097], ["O", "1a", 0.3323, 0.2252, 0.6937], ["O", "1a", 0.3521, 0.6381, 0.8247], ["O", "1a", 0.402, 0.5539, 0.5839], ["O", "1a", 0.4061, 0.9118, 0.4208], ["O", "1a", 0.458, 0.4964, 0.1501], ["O", "1a", 0.5584, 0.3617, 0.4892], ["O", "1a", 0.5918, 0.9319, 0.1953], ["O", "1a", 0.6061, 0.297, 0.0377], ["O", "1a", 0.6586, 0.2081, 0.8012], ["O", "1a", 0.6783, 0.6265, 0.9298], ["O", "1a", 0.6788, 0.8905, 0.8132], ["O", "1a", 0.7974, 0.959, 0.5502], ["O", "1a", 0.8286, 0.479, 0.3945], ["O", "1a", 0.8481, 0.2951, 0.6083], ["O", "1a", 0.8546, 0.8232, 0.35], ["O", "1a", 0.9481, 0.6325, 0.7192], ["O", "1a", 0.9798, 0.1757, 0.4091]], "relaxed_in": "r²SCAN+U (U = 1.7 eV on Mn and 2.5 eV on Fe)", "starting_structure": "a calculated one from the Alexandria database"}, "values": {"filled_shells": {"Mn 3d": {"electrons_per_atom": 4.9, "centre_eV": -3.48, "lower_mark_eV": -6.3, "upper_mark_eV": -0.8}, "Fe 3d": {"electrons_per_atom": 5.6, "centre_eV": -6.2, "lower_mark_eV": -8.1, "upper_mark_eV": -2.4}, "P 3p": {"electrons_per_atom": 1.0, "centre_eV": -5.55, "lower_mark_eV": -7.2, "upper_mark_eV": -3.1}, "O 2p": {"electrons_per_atom": 5.1, "centre_eV": -3.32, "lower_mark_eV": -7.0, "upper_mark_eV": -1.0}}, "shares_within_0.3_eV_of_the_valence_band_top_percent": {"O 2p": 60, "Mn 3d": 33, "Fe 3d": 2, "P 3p": 1, "the rest": 5}, "shares_within_0.3_eV_of_the_conduction_band_bottom_percent": {"Mn 3d": 54, "O 2p": 31, "Fe 3d": 5, "P 3p": 1, "the rest": 8}, "shares_of_the_highest_filled_state_percent": {"O 2p": 63, "Mn 3d": 31, "Fe 3d": 1, "P 3p": 1, "the rest": 4}, "shares_of_the_lowest_empty_state_percent": {"Mn 3d": 53, "O 2p": 28, "Fe 3d": 9, "P 3p": 1, "the rest": 8}, "other_spins_edge_below_the_valence_band_top_eV": 0.5, "other_spins_edge_above_the_conduction_band_bottom_eV": 0.77, "top_and_bottom_have_opposite_spins": false}, "ground_state": {"method": "r²SCAN+U", "program": "our DFT code", "energy_above_hull_meV_per_atom": 20, "magnetic_order": "ferrimagnetic"}, "notes_on_the_results": {"notes": ["The remaining notes are on the crystal's structure and ground state.", "The electrons with a U may settle in several states, and this is the lowest that a search found in this cell."]}, "run_times": {"this_property": ["Our DFT code, r²SCAN+U single point with density of states (40 atoms, 4×4×4 k-mesh, 576-point k-mesh for the density of states, spin-polarised): 22 min on 16 vCPUs (Intel Xeon)."]}}